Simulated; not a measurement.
{"formula": "LaPO4", "space_group": "P2_1/c", "property": "the elastic constants, and the bulk, shear and Young's moduli", "method": {"name": "small strains, starting from the crystal as relaxed in r²SCAN+D4", "program": "our DFT code", "run_in": "r²SCAN+D4", "as_run": ["Our DFT code strained the relaxed crystal, in r²SCAN+D4."], "in_general": "The cell is strained slightly along each independent direction, its atoms are relaxed, and the elastic constants are read from the stresses, in the ground state's own method and magnetic order. The moduli are Hill's means for a dense polycrystal at 0 K. They say how a perfect crystal gives at first, and nothing of when it yields or breaks. Our DFT code, VASP or ABINIT gives the forces and stresses, and our own scripts fit the constants to them. Outside our DFT code they also relax the atoms, and they correct VASP's stress for its cutoff."}, "notes": ["Our DFT code strained the relaxed crystal, in r²SCAN+D4."], "structure": {"cell": {"a": 6.495, "b": 7.073, "c": 8.279, "beta": 126.55}, "sites": [["La", "4e", 0.1802, 0.1602, 0.2817], ["P", "4e", 0.3087, 0.6642, 0.1955], ["O", "4e", 0.1175, 0.6685, 0.6196], ["O", "4e", 0.1971, 0.5078, 0.2513], ["O", "4e", 0.3287, 0.6083, 0.0255], ["O", "4e", 0.4167, 0.2154, 0.1284]], "relaxed_in": "r²SCAN+D4", "starting_structure": "a measured one from the Crystallography Open Database"}, "values": {"bulk_modulus_in_GPa": 120, "shear_modulus_in_GPa": 55, "Young's_modulus_in_GPa": 144}, "notes_on_the_results": {"notes": ["Elastic constants in GPa (atoms relaxed under strains of about 1%, x along a and y in the plane of a and b): C₁₁ = 259, C₁₂ = 75.0, C₁₃ = 71.9, C₂₂ = 216, C₂₃ = 71.2, C₃₃ = 193, C₄₄ = 48.1, C₅₅ = 45.1, C₆₆ = 48.2, C₁₅ = −2.5, C₂₅ = −16.8, C₃₅ = −17.4, C₄₆ = −12.8.", "A polycrystal, by Hill's mean: bulk modulus 120 GPa, shear modulus 55.3 GPa, Young's modulus 144 GPa, Poisson's ratio 0.30.", "A scan of these strained cells with the program dftd4 found no sharp step in D4."]}, "run_times": {"this_calculation": ["Our DFT code, r²SCAN+D4 relaxation in a fixed cell for the elastic constants, 9 runs (24 atoms, 60 k-points): from 18 s (1 step) to 4.1 min (5 steps) on 16 vCPUs, summing to 12 min.", "dftd4, D4 dispersion coefficients under strain (24 atoms): 1 s on 4 vCPUs (AMD EPYC).", "Together these used 3.1 vCPU-hours."]}}